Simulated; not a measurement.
{"formula": "Ag4GaAl3", "space_group": "C2/m", "property": "electric field gradients and quadrupole couplings", "method": {"name": "r²SCAN", "program": "dft", "known_error": "In our tests on 74 crystals, 83 quadrupole couplings of various elements lay typically 10% from the measured ones, and within 25% four times in five, though small ones can be far off."}, "notes": ["The gradients are for atoms at rest. Vzz is the tensor's principal value of largest size. A coupling is the size of eQVzz/h, for the isotope's tabulated quadrupole moment Q (Stone, IAEA, INDC(NDS)-0833, 2021). A site's number counts its element's sites in the structure's order."], "caution": "Some of these results are doubtful; see the notes after them.", "structure": {"cell": {"a": 9.062, "b": 2.953, "c": 10.074, "beta": 100.52}, "sites": [["Ag", "4i", 0.2444, 0, 0.8725], ["Ag", "4i", 0.2513, 0, 0.3752], ["Ga", "2a", 0, 0, 0], ["Al", "2c", 0, 0, 0.5], ["Al", "4i", 0.4965, 0, 0.748]], "relaxed_in": "r²SCAN", "starting_structure": "a calculated one from the Alexandria database"}, "values": {"sites": {"Ag1": {"Vzz_1e21_V_per_m2": -1.54, "asymmetry": 0.34}, "Ag2": {"Vzz_1e21_V_per_m2": -2.9, "asymmetry": 0.16}, "Ga": {"Vzz_1e21_V_per_m2": -3.46, "asymmetry": 0.86, "isotope": "69Ga", "quadrupole_coupling_size_MHz": 14.3, "highest_NQR_line_MHz": 7.99}, "Al1": {"Vzz_1e21_V_per_m2": -0.86, "asymmetry": 0.1, "Vzz_axis": "at 32° to its shortest bond (to Ag)", "isotope": "27Al", "quadrupole_coupling_size_MHz": 3.07, "highest_NQR_line_MHz": 0.918}, "Al2": {"Vzz_1e21_V_per_m2": -1.21, "asymmetry": 0.2, "Vzz_axis": "at 39° to its shortest bond (to Ag)", "isotope": "27Al", "quadrupole_coupling_size_MHz": 4.3, "highest_NQR_line_MHz": 1.28}}}, "ground_state": {"method": "r²SCAN", "program": "dft", "energy_above_hull_meV_per_atom": 46, "magnetic_order": "none"}, "notes_on_the_results": {"notes": ["By Löwdin's projections, Al1's p orbital along the axis of Vzz holds 0.97 electrons, and the two across it 0.74 each on average; Al2's p orbital along the axis of Vzz holds 0.96 electrons, and the two across it 0.71 each on average. These counts move charge from anions to cations, so they compare only between sites with like neighbours, and to about 0.03 electron. In our tests such counts followed large changes of a gradient, but not always those of about 10%.", "At Ag1, Ag2 and Ga, a coarser mesh of k-points may change the gradient by up to a quarter, or by 0.04 × 10²¹ V/m² where it is small.", "Where the asymmetry is near 1, Vzz's sign and axis say little."]}, "run_times": {"this_property": ["r²SCAN single point with electric field gradients, 2 runs (8 atoms): 17 s (1,470 k-points) and 34 s (3,240 k-points) on 16 vCPUs (AMD EPYC).", "r²SCAN single point (8 atoms, 768 k-points): 17 s on 16 vCPUs (AMD EPYC).", "Together these used 18 vCPU-minutes."]}}